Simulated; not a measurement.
{"formula": "La3RhSe2", "space_group": "I4/mmm", "property": "electric field gradients and quadrupole couplings", "method": {"name": "r²SCAN+rVV10", "program": "dft", "known_error": "In our tests on 74 crystals, 83 quadrupole couplings of various elements lay typically 10% from the measured ones, and within 25% four times in five, though small ones can be far off."}, "notes": ["The gradients are for atoms at rest. Vzz is the tensor's principal value of largest size. A coupling is the size of eQVzz/h, for the isotope's tabulated quadrupole moment Q (Stone, IAEA, INDC(NDS)-0833, 2021). A site's number counts its element's sites in the structure's order."], "caution": "Some of these results are doubtful; see the notes after them.", "structure": {"cell": {"a": 4.325, "c": 17.834}, "sites": [["La", "2a", 0, 0, 0], ["La", "4e", 0, 0, 0.3464], ["Rh", "2b", 0, 0, 0.5], ["Se", "4e", 0, 0, 0.1715]], "relaxed_in": "r²SCAN+rVV10", "starting_structure": "a calculated one from the Alexandria database"}, "values": {"sites": {"La1": {"Vzz_1e21_V_per_m2": 4.02, "asymmetry": 0.0, "Vzz_axis": "along c (towards a neighbouring Se)", "isotope": "139La", "quadrupole_coupling_size_MHz": 20.0, "highest_NQR_line_MHz": 4.29}, "La2": {"Vzz_1e21_V_per_m2": 4.8, "asymmetry": 0.0, "Vzz_axis": "along c (towards a neighbouring Rh)", "isotope": "139La", "quadrupole_coupling_size_MHz": 23.9, "highest_NQR_line_MHz": 5.13}, "Rh": {"Vzz_1e21_V_per_m2": 21.0, "asymmetry": 0.0}, "Se": {"Vzz_1e21_V_per_m2": -2.6, "asymmetry": 0.0}}}, "ground_state": {"method": "r²SCAN+rVV10", "program": "dft", "energy_above_hull_meV_per_atom": 50, "magnetic_order": "none"}, "notes_on_the_results": {"notes": ["At Rh and Se, a coarser mesh of k-points may change the gradient by up to a quarter, or by 0.04 × 10²¹ V/m² where it is small."]}, "run_times": {"this_property": ["r²SCAN+rVV10 single point with electric field gradients (6 atoms, 2,352 k-points): 16 s on 16 vCPUs (AMD EPYC).", "r²SCAN+rVV10 single point with electric field gradients (6 atoms, 1,125 k-points): 25 s on 4 vCPUs (AMD EPYC).", "Together these used 5.9 vCPU-minutes."]}}